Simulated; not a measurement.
{"formula": "LiScSnF6", "space_group": "P312", "property": "effective masses", "method": {"name": "r²SCAN without spin–orbit coupling or phonons, as the bare bands' conductivity masses, averaged over each edge's carriers at 300 K", "program": "The DFT code and BoltzTraP2 26.3.1", "known_error": "In our tests against HSE06 with spin–orbit coupling, r²SCAN's mean masses were 8% off for the electrons of 12 semiconductors and 13% off for the holes of nine, which were mostly too light."}, "notes": ["A carrier's mass is the harmonic mean over directions.", "The distance to the next band is the least at one k-point, among the states within 0.1 eV of the edge.", "Spin–orbit coupling on its heavy atoms can change the masses markedly.", "The remaining notes are on the crystal's structure and ground state.", "The gap of a halide in r²SCAN is typically 25 to 35% too narrow, by our tests."], "structure": {"cell": {"a": 5.293, "c": 5.182}, "sites": [["Li", "1a", 0, 0, 0], ["Sc", "1c", "1/3", "2/3", 0], ["Sn", "1f", "2/3", "1/3", 0.5], ["F", "6l", 0.0303, 0.3359, 0.7851]], "relaxed_in": "r²SCAN", "starting_structure": "a calculated one from the Alexandria database"}, "values": {"electron_mass_mₑ": 1.3, "electron_masses_by_direction_mₑ": {"in the ab plane": 1.3, "along c": 1.4}, "electron_density_of_states_mass_mₑ": 2.7, "effective_density_of_conduction_states_at_300_K_per_cm3": 1.1e+20, "conduction_bottom_at": "M", "distance_to_the_next_conduction_band_eV": 0.25, "hole_mass_mₑ": 1.8, "hole_masses_by_direction_mₑ": {"in the ab plane": 2.5, "along c": 1.1}, "hole_density_of_states_mass_mₑ": 2.4, "effective_density_of_valence_states_at_300_K_per_cm3": 9.1e+19, "valence_top_at": "A", "distance_to_the_next_valence_band_eV": 2.74}, "ground_state": {"method": "r²SCAN", "program": "dft", "energy_above_hull_meV_per_atom": 60, "magnetic_order": "none"}, "run_times": {"this_property": ["r²SCAN single point with band energies, 2 runs (9 atoms, 81 k-points): 10 s (bands at 65 k-points) and 15 s (bands at 131 k-points) on 4 vCPUs (Intel Xeon).", "r²SCAN single point with band energies, 3 runs (9 atoms, 81 k-points): from 6 s to 12 s (both of those: bands at 320 k-points) on 16 vCPUs (Intel Xeon), summing to 30 s.", "BoltzTraP2, band interpolation and Boltzmann transport (9 atoms, 4 bands, 382 irreducible k-points): 7 s on 4 vCPUs (AMD EPYC).", "Together these used 10 vCPU-minutes."]}}